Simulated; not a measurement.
{"formula": "TlBr", "space_group": "Pm-3m", "property": "the electronic and static permittivities, Born charges and optical vibrations at Γ", "method": {"name": "the dielectric response, starting from the crystal as relaxed in PBE0", "program": "our DFT code", "run_in": "PBE0", "as_run": ["Our DFT code calculated the response to a field and the vibrations at Γ by perturbation theory in PBE0, for the relaxed crystal."], "by_quantity": ["birefringence: PBE0, of the electrons alone, at long wavelengths; in size", "refractive index: PBE0, of the electrons alone, at long wavelengths"], "in_general": "Perturbation theory gives the electronic permittivity and, except in most magnets, the Born charges. Where it can't take the ground state's functional, another stands in. Harmonic vibrations give the ions' part. Against measurements, r²SCAN's electronic permittivity was typically 5% off (HSE06's 2%), at worst 31% high or 66% low, and the top frequency 3%. Across 120 crystals, r²SCAN's static permittivity was typically 4% off below 20, and 21% above. Our DFT code gives the electrons' response and force constants. A repeat uses VASP. Our own scripts take slopes where runs give only forces or Berry phases, impose symmetry and sum rules, find the modes, and apply Gonze and Lee's formulas."}, "notes": ["Our DFT code calculated the response to a field and the vibrations at Γ by perturbation theory in PBE0, for the relaxed crystal."], "caution": "Some of these results are doubtful; see the notes after them.", "values": {"electronic_permittivity": 5.09, "static_permittivity": null, "refractive_index": 2.255, "birefringence": 0, "lowest_optical_vibration_at_Γ_in_cm⁻¹": 23, "highest_vibration_at_Γ_without_the_longitudinal_shift_in_cm⁻¹": 23, "highest_vibration_at_Γ_with_the_longitudinal_shift_in_cm⁻¹": 106}, "structure": {"cell": {"a": 4.027}, "sites": [["Tl", "1a", 0, 0, 0], ["Br", "1b", 0.5, 0.5, 0.5]], "relaxed_in": "PBE0", "starting_structure": "a measured one from the Crystallography Open Database"}, "notes_on_the_results": {"notes": ["Electronic permittivity ε∞, with the ions held: 5.09. Well below the gap and above the vibrations, the mean gives a refractive index of 2.255.", "Born charges in e, as means over directions: Tl +2.04, Br −2.04.", "The static permittivity is too unsure to count as a result. It rests on a polar vibration so soft, at 23 cm⁻¹, that a small error in the forces would change it by more than a fifth. As calculated, the static permittivity would be 108.", "Optical vibrations at Γ, without the longitudinal shift, in cm⁻¹: 23* (×3). Those marked * are infrared-active. With the field that a long polar wave brings, the highest frequency in any direction is 106 cm⁻¹."], "on_the_method": {"caveats": ["The static permittivity is too unsure to count as a result. It rests on a polar vibration so soft, at 23 cm⁻¹, that a small error in the forces would change it by more than a fifth."]}}, "run_times": {"this_calculation": ["Our DFT code, PBE0 DFPT Γ-point phonons with their ground state (2 atoms, 256 k-points): 68 s on 16 vCPUs (Intel Xeon).", "Our DFT code, PBE0 single point (2 atoms, 54 k-points): 3 s on 16 vCPUs (Intel Xeon).", "Our DFT code, PBE0 DFPT permittivity and Born charges with their ground state, 2 runs (2 atoms): 7 s (54 k-points) and 19 s (256 k-points) on 16 vCPUs (Intel Xeon).", "Together these used 26 vCPU-minutes."]}}